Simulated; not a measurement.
{"formula": "PON3H6", "space_group": "P2_1/c", "property": "orbital make-up of the electronic states", "method": {"name": "r²SCAN+rVV10, with Löwdin's projections of the states", "program": "our DFT code", "known_error": "In our tests on 61 crystals, our DFT code and VASP agreed within 0.05 eV on a centre and 1 point on a share nine times in ten, but another choice of orbitals often changes a share by 10 to 60% of itself, and typically moves a centre by 0.1 eV, or by 0.3 for an early metal's d and 0.7 for a metal's p."}, "notes": ["Our DFT code projects the states on free atoms' orbitals, made orthogonal by Löwdin's method, and our own script averages over energy, so counts and shares are approximate.", "A shell's centre is the mean energy of the middle 80% of its filled states, over all its element's atoms, and its marks are the means around their 10% and 90% points. Its count includes its share of the bonds, so a formally empty shell has one too.", "What a shell has below the lowest energy that is counted, as in the 2s bands of N, O and F, is left out, so its count can be short.", "Energies are from the valence-band top, and states are counted down to −12 eV. A shell may have gaps between its marks, so its centre is a mean and needn't be a level. Weight in a distant band can pull a mark far out, and the centre too.", "The shares of the highest filled and the lowest empty state are means over any states that are degenerate with them. Those within 0.3 eV can differ, since a flatter band nearby can outweigh that state.", "The remaining notes are on the crystal's structure and ground state.", "In a crystal of molecules, the gap in r²SCAN+rVV10 was typically 35 to 45% narrower than by G₀W₀ in our tests."], "caution": "Some of these results are doubtful; see the notes after them.", "structure": {"cell": {"a": 8.19, "b": 8.565, "c": 5.35, "beta": 95.66}, "sites": [["P", "4e", 0.25, 0.0292, 0.3294], ["O", "4e", 0.2358, 0.5611, 0.0675], ["N", "4e", 0.0903, 0.1478, 0.2842], ["N", "4e", 0.2811, 0.5933, 0.6042], ["N", "4e", 0.4017, 0.1539, 0.3158], ["H", "4e", 0.0201, 0.6003, 0.1836], ["H", "4e", 0.0832, 0.2108, 0.1213], ["H", "4e", 0.246, 0.7066, 0.618], ["H", "4e", 0.2719, 0.555, 0.4231], ["H", "4e", 0.4046, 0.2407, 0.4468], ["H", "4e", 0.5153, 0.1058, 0.3149]], "relaxed_in": "r²SCAN+rVV10", "starting_structure": "a measured one from the Crystallography Open Database"}, "values": {"filled_shells": {"P 3p": {"electrons_per_atom": 1.3, "centre_eV": -5.64, "lower_mark_eV": -7.5, "upper_mark_eV": -2.9}, "O 2p": {"electrons_per_atom": 5.0, "centre_eV": -2.38, "lower_mark_eV": -5.6, "upper_mark_eV": -0.9}, "N 2p": {"electrons_per_atom": 4.4, "centre_eV": -4.08, "lower_mark_eV": -7.9, "upper_mark_eV": -0.3}, "H 1s": {"electrons_per_atom": 0.5, "centre_eV": -6.45, "lower_mark_eV": -8.5, "upper_mark_eV": -4.4}}, "shares_within_0.3_eV_of_the_valence_band_top_percent": {"N 2p": 90, "O 2p": 6, "H 1s": 1, "the rest": 3}, "shares_within_0.3_eV_of_the_conduction_band_bottom_percent": {"H 1s": 50, "N 2p": 3, "P 3p": 1, "the rest": 46}, "shares_of_the_highest_filled_state_percent": {"N 2p": 80, "O 2p": 17, "the rest": 3}, "shares_of_the_lowest_empty_state_percent": {"H 1s": 51, "N 2p": 2, "P 3p": 1, "the rest": 46}}, "ground_state": {"method": "r²SCAN+rVV10", "program": "our DFT code", "energy_above_hull_meV_per_atom": 3, "magnetic_order": "none"}, "notes_on_the_results": {"notes": ["The rest of the states lies in shells that aren't named, such as most elements' outer s, or in no orbital, as between the atoms. At the conduction-band bottom it is so large that the named shells are a poor description.", "The remaining notes are on the crystal's structure and ground state.", "Its volume ends 6% smaller than in the measured structure from which it began. The calculation leaves out thermal and zero-point expansion."]}, "run_times": {"this_property": ["Our DFT code, r²SCAN+rVV10 single point with density of states (44 atoms, 45 k-points, 539-point k-mesh for the density of states): 40 s on 16 vCPUs (AMD EPYC)."]}}